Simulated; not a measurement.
{"formula": "Gd2MnCrO6", "space_group": "P2_1/c", "property": "Mössbauer parameters", "of": {"nucleus": "155Gd"}, "method": {"name": "r²SCAN", "program": "dft", "known_error": "In our tests its isomer shifts missed 17 measured ones by 0.02 mm/s on average, of a range of 0.7."}, "notes": ["The parameters are for atoms at rest. Velocities are for the γ ray of 86.5 keV. They are calculated without the U, on the structure and in the magnetic order that r²SCAN+U gave. The coupling is eQVzz, for the ground level's tabulated quadrupole moment Q of +1270 mb (Stone, IAEA, INDC(NDS)-0833, 2021).", "The isomer shift is against a source in SmPd₃, from the density at the nucleus by a straight line that is fitted to the measured shifts of 17 sites. Thirteen of those sites are in closely related silicides, and none is in an oxide. In our tests on three metals, Vzz was 0.4 to 1.6 times the measured one.", "Spin–orbit coupling is left out, which can move the gradients at and beside Gd. In our tests it moved some heavy elements' by next to nothing, and Bi's in Bi₂Se₃ by over half.", "The gradients are those of the magnetic state, whose order, uneven filling of the orbitals or slight distortion can give a site a gradient or an asymmetry that the structure's symmetry forbids.", "The remaining notes are on the crystal's structure and ground state.", "In our tests on oxides, the gap in r²SCAN with a U missed measured ones by 0.5 eV on average, and was about as often too wide as too narrow.", "r²SCAN+U can choose the wrong magnetic order, or give one to a crystal that really has none."], "caution": "The crystal's structure or ground state is in some doubt; see the notes after the results.", "structure": {"cell": {"a": 5.377, "b": 5.688, "c": 9.143, "beta": 125.44}, "sites": [["Gd", "4e", 0.233, 0.0672, 0.7496], ["Cr", "2a", 0, 0, 0], ["Mn", "2d", 0.5, 0, 0.5], ["O", "4e", 0.1413, 0.2004, 0.4502], ["O", "4e", 0.2469, 0.6893, 0.4476], ["O", "4e", 0.3564, 0.0327, 0.2556]], "relaxed_in": "r²SCAN+U (U = 1.7 eV on Mn and 1 eV on Cr)", "starting_structure": "a guess, made by putting other elements into a known structure and scaling its cell"}, "values": {"sites": {"Gd": {"isomer_shift_mm_per_s": 0.55, "quadrupole_coupling_mm_per_s": -6.29, "Vzz_1e21_V_per_m2": -14.3, "asymmetry": 0.38, "Vzz_axis": "at 32° to its shortest bond (to O)"}}}, "ground_state": {"method": "r²SCAN+U", "program": "dft", "energy_above_hull_meV_per_atom": 23, "magnetic_order": "ferrimagnetic"}, "notes_on_the_results": {"notes": ["No hyperfine field is given, since in our tests at Eu and Gd its contact part was 3 to 8 times the whole measured field.", "The remaining notes are on the crystal's structure and ground state.", "The electrons with a U may settle in several states, and this is the lowest that a search found in this cell."]}, "run_times": {"this_property": ["r²SCAN single point (20 atoms, 48 k-points, spin-polarised): 81 s on 4 vCPUs (Intel Xeon).", "r²SCAN single point (20 atoms, 180 k-points, spin-polarised): 2.0 min on 16 vCPUs (Intel Xeon).", "r²SCAN single point with electric field gradients (20 atoms, 180 k-points, spin-polarised): 62 s on 16 vCPUs (Intel Xeon).", "Together these used 54 vCPU-minutes."]}}